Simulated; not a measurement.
{"formula": "CaCeO2Te", "space_group": "I4mm", "property": "relaxed structure and formation energy", "method": {"name": "r²SCAN", "program": "dft", "known_error": "On oxides and halides in our tests, it missed measured formation enthalpies by 0.07 eV per atom and volumes by 1% on average. Its competing phases and elements may have used any of our builds. Put on one zero, their energies agreed within 0.13 meV per atom in nine of ten, but about one magnetic run in fifty ended in another state."}, "notes": ["A learned potential took the relaxation's first steps, and DFT finished it. No distortion of lower symmetry was looked for, except any that an order of spins or orbitals brings, so the crystal may be unstable against one.", "The values with spin–orbit coupling rest on a further run, with no atom moved. All the others leave it out.", "The hull is built from a list of measured and predicted phases of these elements, in the same method. Most of those were relaxed by a learned potential and then loosely by DFT, which in a few left the potential's cell as it was.", "Our list of phases has no other structure of this formula, so none was compared.", "With spin–orbit coupling a gap in r²SCAN is usually too narrow, so it needn't be nearer the real one than the gap without."], "caution": "Some of these results are doubtful; see the notes after them.", "structure": {"cell": {"a": 3.974, "c": 12.633}, "sites": [["Ca", "2a", 0, 0, 0], ["Ce", "2a", 0, 0, 0.3263], ["O", "4b", 0, 0.5, 0.4049], ["Te", "2a", 0, 0, 0.6653]], "relaxed_in": "r²SCAN", "before_relaxation": {"source": "a calculated one from the Alexandria database", "space_group": "I4mm", "cell": {"a": 3.991, "c": 12.74}, "sites": [["Ca", "2a", 0, 0, 0], ["Ce", "2a", 0, 0, 0.3264], ["O", "4b", 0, 0.5, 0.405], ["Te", "2a", 0, 0, 0.6663]]}}, "values": {"formation_energy_eV_per_atom": -2.976, "energy_above_hull_meV_per_atom": 24, "cohesive_energy_eV_per_atom": 5.78, "band_gap_eV": 0.58, "gap_is_direct": false, "least_direct_gap_eV": 0.6, "density_g_per_cm3": 5.66, "volume_Å3_per_atom": 19.95, "magnetic_order": "none", "formation_energy_with_spin_orbit_eV_per_atom": -2.979, "band_gap_with_spin_orbit_eV": 0.3, "least_direct_gap_with_spin_orbit_eV": 0.36, "dimensions_of_bonding": 3, "is_polar": true, "nearest_neighbours_Å": {"Ce–O": 2.22, "Ca–O": 2.32, "Ce–Te": 3.47}, "neighbours": {"Ca": "4 O at 2.32 Å and 4 Te at 3.50 Å [CaO₄Te₄ square antiprism]", "Ce": "4 O at 2.22 Å and 4 Te at 3.47 Å [CeO₄Te₄ square antiprism; 1 more Te at 4.28 Å]", "O": "2 Ce at 2.22 Å and 2 Ca at 2.32 Å", "Te": "4 Ce at 3.47 Å and 4 Ca at 3.50 Å"}, "shortest_distances_of_other_pairs_Å": {"Ca–Ce": 3.57, "Ca–Ca": 3.97, "Ce–Ce": 3.97}, "lowest_mixture_of_other_formulas": [{"formula": "CeO2", "space_group": "Fm-3m", "share_of_atoms": 0.6, "formation_energy_eV_per_atom": -3.718, "structure_is_from": "the Materials Project"}, {"formula": "CaTe", "space_group": "Fm-3m", "share_of_atoms": 0.4, "formation_energy_eV_per_atom": -1.925, "structure_is_from": "the Materials Project"}], "energy_above_that_mixture_meV_per_atom": 24}, "notes_on_the_results": {"notes": ["With a gap as narrow as this crystal's, r²SCAN can put the wrong valley lowest, as it does in Ge.", "Through its 4 O and 4 Te, Ca shares faces with 4 Ca and 1 Ce, edges with 8 Ce, and corners with 4 Ca and 4 Ce. Through its 4 O and 4 Te, Ce shares faces with 1 Ca and 4 Ce, edges with 8 Ca, and corners with 4 Ca and 4 Ce.", "The formation energy is relative to fcc Ca, fcc Ce, O₂ molecules and trigonal Te.", "No moments survive from a start with parallel spins.", "The band gap is indirect, from a point near k = (0.26, 0, 0) to a point near k = (0.42, 0.02, 0). At their nearest, the two edges' k-points lie 0.26 Å⁻¹ apart. The least direct gap lies at a point near k = (0.37, 0, 0). Here k is in the reciprocal axes of the conventional cell.", "At its size, the gap in r²SCAN is typically 20 to 40% too narrow, by our tests, and can be under half the real one."]}, "run_times": {"relaxation_and_ground_state": ["The learned potential PET-MAD, first guess at the structure, which DFT may not use (5 atoms): 10 s on 4 vCPUs (AMD EPYC).", "r²SCAN single point, 4 runs (5 atoms): from 7 s (147 k-points) to 13 s (100 k-points, spin-polarised) on 4 vCPUs (Intel Xeon), summing to 41 s.", "r²SCAN relaxation (5 atoms, 200 k-points, 6 steps): 19 s on 4 vCPUs (Intel Xeon).", "r²SCAN single point with band energies, 3 runs (5 atoms, 243 k-points): from 8 s (bands at 11 k-points) to 20 s (bands at 128 k-points) on 4 vCPUs (Intel Xeon), summing to 37 s.", "r²SCAN+SOC single point with band energies (5 atoms, 147 k-points, bands at 11 k-points): 13 s on 4 vCPUs (Intel Xeon).", "r²SCAN+SOC single point with band energies (5 atoms, 147 k-points, with a search for the band edges over many further k-points): 6 s on 16 vCPUs (AMD EPYC).", "Together these used 9.6 vCPU-minutes."]}}